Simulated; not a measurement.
{"formula": "FeNi3", "space_group": "R-3m", "property": "Bader charges", "method": {"name": "r²SCAN, with Bader's analysis of the density", "program": "our DFT code", "known_error": "In our tests on over 100 crystals, our DFT code's and VASP's mean charges of an element differed by 0.01 e in the median, and by about 0.3 e at most, in perchlorates, where our DFT code's match a calculation with all the electrons."}, "notes": ["Sites are numbered by element in the order of the structure's list, and are given only where an element's atoms differ by 0.05 e or more.", "A Bader charge is not an oxidation state: in a salt it's usually smaller, and in an alloy it also counts how the atoms share the space.", "Our own script averages the atoms' charges, and gives any maximum of the density on a bond between two like atoms of a non-metal or metalloid to those atoms.", "Electrons between the atoms, as in an electride, count as an atom's unless the density has a maximum there.", "The remaining notes are on the crystal's structure and ground state.", "r²SCAN puts the magnetic metals Cr, Fe and Co too low in energy beside many of their compounds, so one that has been made can seem unstable, most of all where that element is among its competing phases.", "r²SCAN can give a metal moments that are too large, or that the real one lacks, and can choose the wrong order."], "values": {"mean_charges_e": {"Fe": 0.23, "Ni": -0.08}, "charges_of_unlike_sites_e": {"Ni1": -0.01, "Ni2": -0.11}, "mean_basin_volumes_Å3": {"Fe": 10.6, "Ni": 10.9}}, "structure": {"cell": {"a": 2.481, "c": 24.416}, "sites": [["Fe", "3a", 0, 0, 0], ["Ni", "3b", 0, 0, 0.5], ["Ni", "6c", 0, 0, 0.2495]], "relaxed_in": "r²SCAN", "starting_structure": "a calculated one from the Materials Project"}, "ground_state": {"method": "r²SCAN", "program": "our DFT code", "energy_above_hull_meV_per_atom": 122, "magnetic_order": "ferromagnetic"}, "notes_on_the_results": {"notes": ["The remaining notes are on the crystal's structure and ground state.", "The crystal lies 122 meV per atom above another structure of this formula, a measured one (COD 9013941) in space group Pm-3m."]}, "run_times": {"this_property": ["Our DFT code, r²SCAN single point with Bader charges (4 atoms, 5,488 k-points, spin-polarised): 26 s on 16 vCPUs (AMD EPYC)."]}}